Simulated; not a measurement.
{"formula": "Sr2Pb(OH)8", "space_group": "P2_1/c", "property": "spin–orbit splittings at the band edges", "method": {"name": "r²SCAN with spin–orbit coupling", "program": "dft", "known_error": "In our tests on 11 semiconductors with no atom heavier than tellurium, r²SCAN's split-off energies were typically 5% under the measured ones (in Carrier and Wei, arXiv:cond-mat/0403409), while its gaps are usually too narrow, and its spin splittings have had only one test against measurement (Sakano et al., arXiv:1205.3005)."}, "notes": ["The bands, and so the gap, were made self-consistent with spin–orbit coupling, with no atom moved.", "The crystal has an inversion, which with time reversal keeps every level twofold, so no band's spins are split.", "The remaining notes are on the crystal's structure and ground state.", "The gap in r²SCAN is typically 20 to 30% too narrow, by our tests."], "values": {"r²SCAN_gap_without_the_coupling_eV": 3.11, "r²SCAN_gap_with_the_coupling_eV": 3.13, "valence_top_at": "Γ", "conduction_bottom_at": "Γ", "valence_spin_splitting_meV": 0, "valence_spin_splitting_coefficient_α_eV_Å": 0, "conduction_spin_splitting_meV": 0, "conduction_spin_splitting_coefficient_α_eV_Å": 0}, "structure": {"cell": {"a": 6.054, "b": 11.172, "c": 6.165, "beta": 112.5}, "sites": [["Sr", "4e", 0.2785, 0.1303, 0.6039], ["Pb", "2a", 0, 0, 0], ["O", "4e", 0.024, 0.1791, 0.8635], ["O", "4e", 0.1199, 0.5617, 0.2319], ["O", "4e", 0.3652, 0.0297, 0.2487], ["O", "4e", 0.4407, 0.7245, 0.4699], ["H", "4e", 0.1361, 0.7046, 0.7388], ["H", "4e", 0.2396, 0.6242, 0.3181], ["H", "4e", 0.3601, 0.7427, 0.0647], ["H", "4e", 0.4295, 0.0871, 0.17]], "relaxed_in": "r²SCAN", "starting_structure": "a guess, made by putting other elements into another crystal's structure, and relaxing or resizing it with learned potentials"}, "ground_state": {"method": "r²SCAN", "program": "dft", "energy_above_hull_meV_per_atom": 0, "magnetic_order": "none"}, "notes_on_the_results": {"notes": ["Without the coupling, neither edge is a threefold level that lies clear of the other bands, so no split-off energy is given."]}, "run_times": {"this_property": ["r²SCAN+SOC single point with band energies (38 atoms, 24 k-points, with a search for the band edges over many further k-points): 31 s on 16 vCPUs (Intel Xeon)."]}}